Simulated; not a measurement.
{"formula": "Sc6AgIn5", "space_group": "Cmmm", "property": "electric field gradients and quadrupole couplings", "method": {"name": "r²SCAN", "program": "dft", "known_error": "In our tests on 74 crystals, none a known magnet or with a U, 83 quadrupole couplings lay typically 10% from the measured ones, but small ones can be far off, and in four salts with nearly degenerate d orbitals Fe's Mössbauer splittings were mostly 1.6 to 3 times too large."}, "notes": ["The gradients are for atoms at rest. Vzz is the tensor's principal value of largest size. A coupling is the size of eQVzz/h, for the isotope's tabulated quadrupole moment Q (Stone, IAEA, INDC(NDS)-0833, 2021). A site's number counts its element's sites in the structure's order.", "Spin–orbit coupling is left out, which can move the gradients at and beside In. In our tests it moved some heavy elements' by next to nothing, and Bi's in Bi₂Se₃ by over half.", "The gradients are those of the magnetic state, whose order, uneven filling of the orbitals or slight distortion can give a site a gradient or an asymmetry that the structure's symmetry forbids. Where it makes a site's atoms differ, the largest is given. An NQR line leaves out the hyperfine field of that order, which would split it.", "The remaining notes are on the crystal's structure and ground state.", "r²SCAN can give a metal moments that are too large, or that the real one lacks, and can choose the wrong order."], "caution": "Some of these results are doubtful; see the notes after them.", "values": {"sites": {"Sc1": {"Vzz_1e21_V_per_m2": 1.22, "asymmetry": 0.31, "isotope": "45Sc", "quadrupole_coupling_size_MHz": 6.47, "highest_NQR_line_MHz": 1.37}, "Sc2": {"Vzz_1e21_V_per_m2": 1.18, "asymmetry": 0.17, "isotope": "45Sc", "quadrupole_coupling_size_MHz": 6.29, "highest_NQR_line_MHz": 1.35}, "Ag": {"Vzz_1e21_V_per_m2": -1.52, "asymmetry": 0.18}, "In1": {"Vzz_1e21_V_per_m2": -12.4, "asymmetry": 0.04, "Vzz_axis": "along c", "isotope": "115In", "quadrupole_coupling_size_MHz": 232, "highest_NQR_line_MHz": 38.6}, "In2": {"Vzz_1e21_V_per_m2": -11.0, "asymmetry": 0.02, "Vzz_axis": "along c", "isotope": "115In", "quadrupole_coupling_size_MHz": 206, "highest_NQR_line_MHz": 34.3}, "In3": {"Vzz_1e21_V_per_m2": -12.1, "asymmetry": 0.04, "Vzz_axis": "along c", "isotope": "115In", "quadrupole_coupling_size_MHz": 225, "highest_NQR_line_MHz": 37.5}}}, "structure": {"cell": {"a": 4.559, "b": 13.703, "c": 8.407}, "sites": [["Sc", "4k", 0, 0, 0.246], ["Sc", "8n", 0, 0.3339, 0.2474], ["Ag", "2b", 0.5, 0, 0], ["In", "2c", 0.5, 0, 0.5], ["In", "4i", 0, 0.1634, 0], ["In", "4j", 0, 0.1669, 0.5]], "relaxed_in": "r²SCAN", "starting_structure": "a calculated one from the Alexandria database"}, "ground_state": {"method": "r²SCAN", "program": "dft", "energy_above_hull_meV_per_atom": 15, "magnetic_order": "antiferromagnetic"}, "notes_on_the_results": {"notes": ["By Löwdin's projections, In1's p orbital along the axis of Vzz holds 1.08 electrons, and the two across it 0.77 each on average; In2's p orbital along the axis of Vzz holds 1.01 electrons, and the two across it 0.86 each on average; In3's p orbital along the axis of Vzz holds 1.02 electrons, and the two across it 0.78 each on average. These counts move charge from anions to cations, so they compare only between sites with like neighbours, and to about 0.03 electron. In our tests such counts followed large changes of a gradient, but not always those of about 10%.", "At Sc1, Sc2 and Ag, a coarser mesh of k-points may change the gradient by up to a quarter, or by 0.04 × 10²¹ V/m² where it is small."]}, "run_times": {"this_property": ["r²SCAN single point with electric field gradients, 2 runs (12 atoms, spin-polarised): 69 s (324 k-points) and 2.0 min (750 k-points) on 16 vCPUs (AMD EPYC).", "r²SCAN single point (12 atoms, 384 k-points, spin-polarised): 87 s on 16 vCPUs (AMD EPYC).", "Together these used 74 vCPU-minutes."]}}